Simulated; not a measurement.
{"material": "Al on c-BN(001)", "family": "contacts to nitride semiconductors", "design": {"semiconductor": "c-BN", "face": "(001)", "contact": "Al"}, "name": "Al on c-BN(001)", "semiconductor": "c-BN", "semiconductor_face": "(001)", "contact": "Al", "contact_structure": "fcc", "contact_space_group": "Fm-3m", "spin": "none, so any magnetic order is left out", "terminating_element": null, "segregated_element": null, "method": "Periodic cells of alternating semiconductor and contact, each with two interfaces and its own orientation of the contact, which takes the strain. The learned potential PET-MAD chose each cell's endings and arrangement. Our DFT code then relaxed all but the semiconductor's middle in r²SCAN (PAW, 480 eV). A barrier joins r²SCAN's Fermi level to the bulk's HSE06 band edges through the electrostatic potential in that middle, with spin–orbit coupling in the valence edge. It and the interface energy are means of the cell's two interfaces. The interface energy is against the bulk semiconductor and the strained contact, whose strain energy is the learned potential's, at the chemical potentials given, which are in the middle of any range that is left free, and against the pure element for any added atoms. That with no reservoir has each cell at the potentials that favour it least, of those that the two crystals allow. A relaxation has settled once its forces are under 0.12 eV/Å and the next step promises under 0.03 eV, or once they are under 0.35 eV/Å and two steps have gained under 0.03 eV.", "check_against_measurements": {"summary": "This method failed its comparison with measurements on such contacts. Against published electron barriers of 13 contacts on GaN and AlN, it was 1.16 eV off (root mean square), though studies of n-type and p-type layers differ by more than that among themselves. Within one study, the difference between two contacts was 1.00 eV off, which is worse than the 0.42 eV of predicting none. AlGaN₂, BN, most compounds and interface energies are unchecked. That comparison came before the search was made to favour stoichiometric faces, and a rerun of most of its cases was still worse than predicting none. The calculated gaps of GaN and AlN are 3.15 and 5.61 eV, against a measured 3.43 (Liu et al., MRS Proceedings) and 6.02 (Physical Review B 82, 075208, 2010). So these values are this method's, and aren't known to be a real contact's.", "properties": {}}, "notes": ["with one cell, the barrier is that of the arrangement found, and another search could give a different one", "every interface is clean and at 0 K; the search lets the outer 3 to 4 Å of each crystal mix, which for a reactive metal can take up most or all of the contact, as that may be only 11 Å thick", "the search is short and can miss the lowest arrangement, and the barriers have no image lowering or band bending", "the k-mesh is shifted to leave out the zone's centre, so states at a band's very edge aren't sampled; a negative barrier means that the Fermi level lies in the band, and its size is rough", "VASP supplied the band edges' small steps from the k-mesh to the true extrema, and the spin–orbit shift", "in choosing the cells, any more or less N than a stoichiometric face has was priced at whichever end of the semiconductor's range of chemical potentials favours it least"], "caution": "Some of these results are doubtful; see the notes after them.", "electron_barrier_eV": 2.6, "hole_barrier_eV": 3.18, "hse06_band_gap_eV": 5.78, "interface_energy_J_per_m2": 1.77, "interface_energy_with_no_reservoir_J_per_m2": 3.07, "values_are": "means over the cells", "cells_without_a_result": 0, "barrier_standard_error_eV": 0.75, "barrier_standard_error_is": "from the difference between a cell's two interfaces", "chemical_potentials_against_the_elements_eV": {"B": -1.32, "N": -1.32, "Al": 0.0}, "cells": [{"contact_face": "(100)", "contact_strains_percent": [1.2, 1.2], "area_angstrom2": 32.6, "formula": "Al28B43N47", "electron_barrier_eV": 2.6, "hole_barrier_eV": 3.18, "interface_energy_J_per_m2": 1.77, "rough_electron_barriers_at_the_semiconductors_upper_and_lower_faces_from_the_field_in_its_middle_eV": [3.35, 1.86], "k_mesh": [6, 6, 1], "largest_force_eV_per_angstrom": 0.295, "relaxation_settled": true, "thickest_mixed_layer_angstrom": 0.8, "contact_atoms": 28, "contact_atoms_over_3.6_angstrom_from_the_semiconductors": 16, "structure_from_the_learned_potential": {"lattice_angstrom": [[2.555, 5.11, 0.0], [-5.11, 2.555, 0.0], [-0.752, -0.143, 31.034]], "species": ["Al", "Al", "Al", "Al", "Al", "Al", "Al", "N", "N", "N", "N", "Al", "B", "B", "B", "B", "N", "N", "N", "N", "N", "B", "B", "B", "B", "B", "N", "N", "N", "N", "N", "B", "B", "B", "B", "B", "N", "N", "N", "N", "N", "B", "B", "B", "B", "B", "N", "N", "N", "N", "N", "B", "B", "B", "B", "B", "N", "N", "N", "N", "N", "B", "B", "B", "B", "B", "N", "N", "N", "N", "N", "B", "B", "B", "B", "B", "N", "N", "N", "N", "N", "B", "B", "B", "B", "B", "N", "N", "N", "N", "N", "B", "B", "B", "B", "Al", "N", "N", "N", "Al", "Al", "Al", "Al", "Al", "Al", "Al", "Al", "Al", "Al", "Al", "Al", "Al", "Al", "Al", "Al", "Al", "Al", "Al"], "cartesian_positions_angstrom": [[-2.255, 3.039, -11.797], [1.559, 4.24, -11.701], [0.286, 1.709, -11.589], [-0.962, 5.571, -11.505], [-1.597, 1.208, -9.667], [-3.046, 3.568, -9.386], [-2.658, 6.601, -9.277], [-1.595, 2.702, -8.464], [-3.298, 5.096, -8.35], [1.215, 5.111, -8.148], [-3.967, 2.428, -8.141], [0.026, 2.63, -7.658], [-2.636, 2.509, -7.342], [2.532, 5.111, -7.205], [0.282, 5.149, -7.06], [-2.713, 5.082, -7.054], [-2.565, 1.296, -6.349], [-2.555, 3.807, -6.339], [0.002, 1.244, -6.314], [-0.005, 3.919, -6.308], [-2.564, 6.355, -6.294], [-1.277, 3.844, -5.402], [-1.249, 1.3, -5.396], [-3.856, 3.818, -5.394], [-1.275, 6.376, -5.389], [1.272, 3.833, -5.357], [-1.283, 2.567, -4.518], [-1.284, 5.109, -4.504], [1.258, 2.551, -4.505], [-3.831, 2.548, -4.515], [1.279, 5.116, -4.502], [-0.002, 5.113, -3.599], [-2.559, 2.555, -3.604], [-2.56, 5.109, -3.6], [0.001, 0.002, -3.599], [-0.012, 2.554, -3.601], [0.0, 6.387, -2.71], [-2.555, 3.832, -2.71], [-2.555, 6.387, -2.71], [0.0, 1.278, -2.71], [0.0, 3.832, -2.71], [1.278, 3.832, -1.807], [-1.278, 1.278, -1.807], [-1.278, 3.832, -1.807], [-1.278, 6.387, -1.807], [-3.832, 3.832, -1.807], [1.278, 5.11, -0.903], [-1.278, 2.555, -0.903], [-1.278, 5.11, -0.903], [-3.832, 2.555, -0.903], [-3.832, 5.11, -0.903], [-2.555, 5.11, 0.0], [0.0, 0.0, 0.0], [0.0, 2.555, 0.0], [0.0, 5.11, 0.0], [-2.555, 2.555, 0.0], [-2.555, 6.387, 0.903], [0.0, 1.278, 0.903], [0.0, 3.832, 0.903], [0.0, 6.387, 0.903], [-2.555, 3.832, 0.903], [-1.278, 3.832, 1.807], [-1.278, 6.387, 1.807], [-3.832, 3.832, 1.807], [1.278, 3.832, 1.807], [-1.278, 1.278, 1.807], [-1.278, 5.11, 2.71], [-3.832, 2.555, 2.71], [-3.832, 5.11, 2.71], [1.278, 5.11, 2.71], [-1.278, 2.555, 2.71], [-0.005, 2.556, 3.606], [0.002, 5.106, 3.605], [-2.548, 2.548, 3.613], [-2.555, 5.106, 3.608], [-0.001, -0.005, 3.606], [-0.01, 3.839, 4.508], [-2.542, 6.384, 4.504], [-0.011, 1.276, 4.513], [-2.57, 3.82, 4.516], [0.022, 6.377, 4.514], [1.274, 3.835, 5.362], [-1.239, 6.366, 5.396], [-1.297, 3.86, 5.395], [-3.858, 3.815, 5.4], [-1.267, 1.256, 5.437], [1.24, 2.557, 6.275], [-1.304, 5.118, 6.288], [1.359, 5.07, 6.336], [-3.821, 2.552, 6.344], [-1.29, 2.56, 6.356], [0.001, 2.708, 7.076], [-2.521, 7.215, 7.102], [-2.56, 5.262, 7.149], [-2.61, 2.688, 7.305], [0.042, 5.105, 7.677], [-2.615, 4.083, 8.131], [0.083, 3.306, 8.38], [-2.595, 1.66, 8.441], [-1.756, 7.104, 9.307], [-1.54, 3.004, 9.364], [-3.766, 4.872, 9.46], [-1.744, 5.397, 11.42], [-0.453, 1.528, 11.47], [0.772, 4.151, 11.508], [-2.998, 2.87, 11.603], [-3.652, 4.776, 13.445], [-1.08, 3.481, 13.506], [-2.394, 7.298, 13.461], [0.169, 6.051, 13.481], [-3.026, 2.836, 15.458], [-0.45, 1.565, 15.459], [-1.747, 5.399, 15.453], [0.826, 4.138, 15.451], [0.178, 6.025, 17.443], [-2.384, 7.306, 17.466], [-1.095, 3.499, 17.43], [-3.658, 4.784, 17.402]]}, "structure_relaxed_in_r2scan": {"lattice_angstrom": [[2.555, 5.11, 0.0], [-5.11, 2.555, 0.0], [-0.62, -0.091, 30.848]], "species": ["Al", "Al", "Al", "Al", "Al", "Al", "Al", "N", "N", "N", "N", "Al", "B", "B", "B", "B", "N", "N", "N", "N", "N", "B", "B", "B", "B", "B", "N", "N", "N", "N", "N", "B", "B", "B", "B", "B", "N", "N", "N", "N", "N", "B", "B", "B", "B", "B", "N", "N", "N", "N", "N", "B", "B", "B", "B", "B", "N", "N", "N", "N", "N", "B", "B", "B", "B", "B", "N", "N", "N", "N", "N", "B", "B", "B", "B", "B", "N", "N", "N", "N", "N", "B", "B", "B", "B", "B", "N", "N", "N", "N", "N", "B", "B", "B", "B", "Al", "N", "N", "N", "Al", "Al", "Al", "Al", "Al", "Al", "Al", "Al", "Al", "Al", "Al", "Al", "Al", "Al", "Al", "Al", "Al", "Al", "Al"], "cartesian_positions_angstrom": [[-2.294, 3.005, -11.791], [1.469, 4.321, -11.672], [0.284, 1.723, -11.567], [-1.059, 5.634, -11.486], [-1.595, 1.203, -9.699], [-3.008, 3.569, -9.417], [-2.663, 6.591, -9.329], [-1.588, 2.691, -8.451], [-3.263, 5.09, -8.364], [1.206, 5.11, -8.151], [-3.981, 2.434, -8.166], [0.046, 2.63, -7.692], [-2.645, 2.506, -7.364], [2.526, 5.108, -7.23], [0.284, 5.146, -7.071], [-2.704, 5.078, -7.071], [-2.567, 1.294, -6.355], [-2.559, 3.811, -6.333], [-0.003, 1.238, -6.329], [0.001, 3.918, -6.311], [-2.565, 6.352, -6.295], [-1.276, 3.846, -5.419], [-1.245, 1.299, -5.418], [-3.862, 3.812, -5.423], [-1.279, 6.386, -5.409], [1.272, 3.83, -5.373], [-1.275, 2.565, -4.522], [-1.292, 5.118, -4.511], [1.26, 2.543, -4.512], [-3.831, 2.55, -4.51], [1.274, 5.117, -4.502], [-0.011, 5.111, -3.604], [-2.556, 2.555, -3.608], [-2.566, 5.109, -3.603], [-0.002, 0.0, -3.602], [-0.004, 2.554, -3.604], [0.0, 6.387, -2.71], [-2.555, 3.832, -2.71], [-2.555, 6.387, -2.71], [0.0, 1.278, -2.71], [0.0, 3.832, -2.71], [1.278, 3.832, -1.807], [-1.278, 1.278, -1.807], [-1.278, 3.832, -1.807], [-1.278, 6.387, -1.807], [-3.832, 3.832, -1.807], [1.278, 5.11, -0.903], [-1.278, 2.555, -0.903], [-1.278, 5.11, -0.903], [-3.832, 2.555, -0.903], [-3.832, 5.11, -0.903], [-2.555, 5.11, 0.0], [0.0, 0.0, 0.0], [0.0, 2.555, 0.0], [0.0, 5.11, 0.0], [-2.555, 2.555, 0.0], [-2.555, 6.387, 0.903], [0.0, 1.278, 0.903], [0.0, 3.832, 0.903], [0.0, 6.387, 0.903], [-2.555, 3.832, 0.903], [-1.278, 3.832, 1.807], [-1.278, 6.387, 1.807], [-3.832, 3.832, 1.807], [1.278, 3.832, 1.807], [-1.278, 1.278, 1.807], [-1.278, 5.11, 2.71], [-3.832, 2.555, 2.71], [-3.832, 5.11, 2.71], [1.278, 5.11, 2.71], [-1.278, 2.555, 2.71], [-0.003, 2.556, 3.615], [0.001, 5.121, 3.61], [-2.55, 2.55, 3.615], [-2.555, 5.114, 3.614], [-0.001, -0.004, 3.611], [-0.015, 3.848, 4.499], [-2.546, 6.389, 4.506], [-0.004, 1.274, 4.516], [-2.568, 3.823, 4.51], [0.015, 6.386, 4.525], [1.264, 3.846, 5.378], [-1.244, 6.386, 5.427], [-1.294, 3.869, 5.412], [-3.851, 3.825, 5.416], [-1.265, 1.263, 5.453], [1.234, 2.566, 6.282], [-1.304, 5.126, 6.292], [1.351, 5.073, 6.326], [-3.826, 2.565, 6.343], [-1.29, 2.573, 6.356], [-0.005, 2.692, 7.093], [-2.534, 7.311, 7.172], [-2.558, 5.254, 7.139], [-2.622, 2.692, 7.303], [0.052, 5.106, 7.682], [-2.612, 4.09, 8.128], [0.062, 3.298, 8.393], [-2.61, 1.658, 8.436], [-1.819, 7.09, 9.217], [-1.574, 2.985, 9.349], [-3.802, 4.813, 9.456], [-1.848, 5.503, 11.414], [-0.55, 1.707, 11.498], [0.702, 4.251, 11.509], [-3.107, 3.003, 11.534], [-3.692, 4.903, 13.414], [-1.118, 3.606, 13.441], [-2.434, 7.424, 13.382], [0.127, 6.168, 13.42], [-3.009, 2.942, 15.367], [-0.438, 1.669, 15.359], [-1.751, 5.503, 15.369], [0.818, 4.23, 15.364], [0.234, 6.12, 17.289], [-2.342, 7.401, 17.324], [-1.06, 3.62, 17.322], [-3.631, 4.887, 17.318]]}}], "notes_on_the_results": {"notes": ["in cell 1 one or more of the contact's atoms have at least four N neighbours, as in their nitride, which the mixed layer's thickness can miss; the barrier is that of this reacted interface", "in cell 1 the two interfaces together hold much more N than the semiconductor's formula gives, as the search could add and remove atoms; a real contact with less N to draw on could have another barrier", "the search could add or remove atoms at the chemical potentials given, as if from a reservoir, and the interface energy includes what that gained; had the two crystals been their only source, with pure elements left over, the same cells would give 3.07 J/m², or less if those elements reacted in turn"]}, "run_times": ["structure search with the learned potential PET-MAD (118 atoms): 974 s on 16 vCPUs (AMD EPYC).", "r²SCAN relaxation in our DFT code (118 atoms): 78 s on 16 vCPUs (AMD EPYC).", "r²SCAN single point in our DFT code (118 atoms): 268 s on 16 vCPUs (AMD EPYC)."]}